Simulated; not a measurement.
{"formula": "CoB2S4O16", "space_group": "P2_1/c", "property": "a calculation that gave no result", "of": {"calculation": "the dielectric response"}, "method": {"name": "the dielectric response, for the crystal as relaxed in r²SCAN+U (U = 2.3 eV on Co)", "program": "dft"}, "notes": ["Perturbation theory here doesn't take r²SCAN+U with spin. So this calculation moves atoms for the vibrations and the Born charges, and takes the electronic permittivity from HSE06, or failing that from PBEsol. It also repeats the whole in PBEsol, for comparison.", "The remaining notes are on the crystal's structure and ground state.", "In our tests on oxides, the gap in r²SCAN with a U missed measured ones by 0.5 eV on average, and was about as often too wide as too narrow.", "r²SCAN+U can choose the wrong magnetic order, or give one to a crystal that really has none."], "structure": {"cell": {"a": 7.896, "b": 8.138, "c": 9.624, "beta": 118.71}, "sites": [["Co", "2a", 0, 0, 0], ["B", "4e", 0.2813, 0.0518, 0.6297], ["S", "4e", 0.0025, 0.6241, 0.1659], ["S", "4e", 0.4463, 0.15, 0.1669], ["O", "4e", -0.0001, 0.1351, 0.1865], ["O", "4e", 0.0618, 0.73, 0.6165], ["O", "4e", 0.1283, 0.0209, 0.6745], ["O", "4e", 0.2011, 0.0726, 0.4569], ["O", "4e", 0.2888, 0.034, 0.0866], ["O", "4e", 0.3701, 0.2017, 0.7184], ["O", "4e", 0.4179, 0.5818, 0.1671], ["O", "4e", 0.452, 0.6953, 0.4151]], "relaxed_in": "r²SCAN+U (U = 2.3 eV on Co)", "starting_structure": "a calculated one from the Open Quantum Materials Database"}, "ground_state": {"method": "r²SCAN+U", "program": "dft", "energy_above_hull_meV_per_atom": 0, "magnetic_order": "antiferromagnetic"}, "notes_on_the_results": {"notes": ["It was stopped before it finished."]}, "run_times": {"this_calculation": ["r²SCAN+U finite-difference Γ-point phonons with their ground state, unfinished (46 atoms, 3×3×3 k-mesh, spin-polarised): 5.4 h on 16 vCPUs (Intel Xeon)."]}}